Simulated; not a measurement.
{"material": "amorphous SiO₂/largely crystalline HfO₂ with an oxide layer of 75% Rb and 25% Y", "family": "dipole layers between amorphous silica and largely crystalline hafnia", "design": {"dopant": "Rb", "codopant": "Y", "share": 25}, "added_cations_1e14_per_cm2": {"Rb": 5.44, "Y": 1.81}, "method": "Learned potentials made this structure. NEP89 quenched the two films, and PET-MAD relaxed them, and then, with every mass set to 25 u, melted the middle of the stack at 5000 K, held it at 3200 K for 4.5 ps, cooled it to 1400 K in 9 ps and then to 100 K, and relaxed it. r²SCAN at 500 eV (PAW, Γ point, dipole correction) then relaxed it for up to 12 steps, towards 0.12 eV/Å. Atoms tagged 0 stayed where the potentials put them, and those tagged 2 moved as one body. The undoped stacks' and crystalline oxides' values were calculated beforehand in the DFT code, with the same PAW files. A threshold shift is the vacuum step of a blank, which is the same stack with a layer of HfO₂, less this stack's.", "check_against_measurements": "This method missed its check: for six elements, differences between mean shifts were 0.32 V off, where 0.25 was allowed and predicting no change gives 0.44. That supports a large change's direction, and not its size. The other quantities are unchecked. No measured shift was compared for Rb. Measured with Y alone, in other stacks: −0.14 V for 0.1 nm of its oxide, and −0.22 V for 0.7 nm (Zheng et al., IEEE Transactions on Electron Devices, 2022).", "limits": "There is no silicon channel, gate metal or fixed charge, and the layer was put at the interface by hand. The potentials have no explicit long-range electrostatics. PET-MAD's energies favour large dipoles more than r²SCAN's do, so it probably exaggerates differences between layers. The slab's free faces can set its gap. The melt's height is fixed by an assumed volume for each oxide, which the added thickness mostly repeats.", "note": "This is one small glass. Its step scatters from glass to glass by 0.6 to 1.2 V, depending on the layer, so only the mean of many is a prediction. A state's shares are as the DFT code divides it among the atoms, and another division would give other shares.", "zero_of_the_shifts": "The blank only adds HfO₂ to HfO₂, which should shift nothing, yet its vacuum step lies 0.26 ± 0.05 V from that of the stack with no layer, for an unknown cause. So the zero of these shifts is unsure by about that much, and those from the blank were mostly more negative than the measured ones.", "threshold_shift_of_all_cells_V": {"mean": -1.668, "standard_error": 0.107, "cells": 122, "mean_from_the_stack_with_no_layer": -1.406}, "r2SCAN": {"vacuum_step_hafnia_less_silica_eV": -1.3, "slab_gap_eV": 3.628, "highest_filled_state_shares": {"Si": 0.06, "O": 0.93, "Hf": 0.0, "Rb": 0.01, "Y": 0.0}, "lowest_empty_state_shares": {"Si": 0.0, "O": 0.45, "Hf": 0.54, "Rb": 0.0, "Y": 0.0}, "threshold_shift_V": -0.24, "largest_force_left_eV_per_angstrom": 0.088, "dopants": {"Rb": {"effective_coordination_number": 6.46, "oxygen_bond_angstrom": 3.0, "share_of_its_oxygens_on_Si": 0.61, "share_of_its_oxygens_on_Hf": 0.46}, "Y": {"effective_coordination_number": 5.21, "oxygen_bond_angstrom": 2.266, "share_of_its_oxygens_on_Si": 0.17, "share_of_its_oxygens_on_Hf": 0.83}}, "Si_O_Si_bridges": 45, "oxygens_on_one_Si": 6, "O_O_bonds": 0}, "structure_from_the_learned_potentials": {"cell_angstrom": [10.5, 10.5, 30.0], "elements": "Si O Si O O O O Si Si Si O Si Si O O O O O Si O O O Si Si O O Si O O Si Si O Si O O O O O Si O O Si O O O O O Si Si O O O O Si Si O O O O O O Si Si O O O O Si O Si O O O Hf Hf O Hf Hf O Hf Hf O O O O O O O O O Hf Hf Hf O O O O O O O Hf Hf Hf Hf O O O O Hf O O O Hf O O Hf O O O O O Hf O O O O O Hf O O O O Hf O Hf Hf Hf Hf O O O O O Hf Rb Rb Rb Y O Rb O O Rb Rb O O Y O", "tags": "11111001000011011001110101010110000100111000010100101100000111001011101122211121121121111122211112121112121211111212221211212212111211111211122111111111111111", "positions_angstrom": [[6.408, 6.838, 9.903], [8.488, 9.274, 12.158], [1.773, 4.257, 10.882], [5.318, 2.383, 13.424], [7.354, 0.273, 10.152], [4.228, 0.771, 6.222], [3.615, 0.023, 8.576], [10.364, 6.64, 10.386], [8.544, 1.323, 6.338], [1.654, 8.799, 6.842], [7.317, 7.693, 6.319], [6.32, 3.353, 6.374], [7.935, 5.802, 12.08], [7.663, 3.278, 9.942], [10.498, 6.438, 8.763], [6.549, 5.807, 11.17], [8.846, 6.576, 10.946], [3.289, 8.769, 6.673], [4.272, 9.977, 7.191], [6.62, 8.329, 10.563], [10.432, 8.084, 13.604], [7.665, 6.325, 13.535], [1.027, 1.058, 6.053], [6.101, 3.058, 9.457], [3.034, 5.487, 8.239], [5.5, 2.127, 10.68], [7.544, 6.204, 6.961], [0.275, 8.117, 10.992], [8.376, 9.32, 8.202], [6.027, 1.682, 12.195], [8.486, 2.962, 11.312], [3.107, 3.1, 7.348], [0.102, 6.146, 7.183], [7.594, 2.522, 5.789], [7.888, 10.376, 5.922], [9.926, 2.267, 11.068], [9.104, 5.886, 6.654], [1.35, 9.315, 8.384], [0.255, 0.884, 10.948], [9.898, 10.5, 9.91], [0.676, 5.47, 11.132], [2.081, 4.222, 7.883], [1.308, 1.248, 7.658], [0.946, 4.78, 6.876], [2.177, 1.953, 5.275], [1.804, 3.188, 12.018], [8.712, 1.345, 7.982], [7.131, 9.656, 11.32], [7.343, 9.203, 6.922], [6.665, 4.953, 6.381], [7.654, 1.963, 12.287], [1.139, 9.95, 5.795], [6.041, 10.463, 12.257], [4.024, 5.474, 9.516], [8.544, 0.18, 9.106], [5.803, 9.532, 7.314], [6.145, 2.661, 7.852], [0.892, 7.412, 6.533], [7.179, 6.339, 8.54], [8.644, 4.313, 12.168], [1.509, 3.736, 9.33], [10.114, 8.914, 12.258], [2.012, 0.276, 8.77], [4.918, 3.121, 5.537], [3.18, 5.176, 10.858], [10.025, 1.533, 5.693], [1.737, 0.838, 10.269], [0.542, 7.879, 15.158], [5.176, 4.361, 9.37], [3.613, 2.255, 6.048], [4.808, 6.889, 9.583], [10.395, 9.101, 15.973], [2.035, 9.701, 22.876], [9.041, 8.029, 24.007], [0.302, 5.593, 22.398], [0.293, 6.621, 20.478], [9.04, 2.639, 21.816], [7.153, 4.204, 18.911], [9.05, 4.603, 22.904], [2.308, 2.143, 17.183], [5.521, 7.37, 19.926], [7.292, 6.784, 24.134], [9.536, 7.36, 18.288], [7.349, 3.73, 21.385], [5.539, 1.637, 23.581], [3.934, 8.624, 20.515], [3.27, 0.352, 17.823], [2.166, 7.865, 15.064], [3.836, 3.382, 17.578], [7.347, 10.185, 17.658], [3.782, 0.302, 23.414], [7.283, 0.301, 23.425], [5.538, 8.038, 24.0], [7.246, 1.155, 21.557], [3.771, 3.708, 21.351], [5.425, 0.184, 19.338], [3.834, 6.15, 20.49], [3.794, 9.224, 24.717], [5.627, 1.304, 16.163], [9.042, 1.633, 23.597], [3.628, 7.504, 16.489], [3.856, 4.31, 19.296], [3.461, 10.443, 19.854], [3.802, 5.596, 22.397], [2.088, 5.382, 18.993], [2.041, 1.637, 23.579], [7.064, 8.679, 20.18], [2.03, 7.13, 22.2], [0.412, 5.858, 17.84], [2.092, 2.543, 19.633], [8.738, 2.128, 19.672], [3.674, 1.153, 21.513], [1.951, 2.678, 21.767], [5.552, 4.61, 22.894], [0.449, 1.257, 17.84], [0.281, 0.299, 23.424], [5.532, 7.13, 22.194], [3.791, 6.782, 24.137], [4.836, 8.923, 15.753], [0.287, 9.219, 24.725], [5.528, 5.476, 18.846], [7.531, 0.121, 19.581], [7.281, 9.222, 24.725], [4.856, 8.03, 18.143], [2.051, 4.607, 22.895], [0.292, 6.778, 24.143], [7.433, 6.131, 20.344], [7.307, 5.594, 22.396], [9.341, 4.59, 18.626], [4.29, 5.856, 15.764], [0.874, 3.772, 17.293], [5.54, 9.702, 22.865], [5.327, 10.254, 17.227], [1.821, 7.58, 17.883], [0.04, 2.901, 18.996], [8.926, 7.672, 20.153], [5.606, 2.748, 21.767], [2.038, 8.033, 24.005], [5.615, 3.026, 19.714], [9.323, 9.638, 19.761], [0.285, 1.345, 21.65], [9.044, 7.126, 22.199], [9.035, 9.697, 22.879], [2.187, 7.413, 20.021], [4.895, 7.268, 13.151], [7.308, 7.052, 16.281], [2.023, 4.817, 14.194], [5.03, 3.257, 15.682], [2.873, 2.381, 15.386], [9.01, 4.135, 15.027], [0.291, 10.442, 12.303], [1.686, 9.402, 19.784], [2.929, 0.865, 13.179], [8.122, 0.174, 14.933], [6.91, 3.916, 17.028], [0.14, 6.398, 15.842], [0.281, 9.529, 18.063], [0.21, 3.764, 21.114]]}, "structure_after_r2SCAN": {"cell_angstrom": [10.5, 10.5, 30.0], "elements": "Si O Si O O O O Si Si Si O Si Si O O O O O Si O O O Si Si O O Si O O Si Si O Si O O O O O Si O O Si O O O O O Si Si O O O O Si Si O O O O O O Si Si O O O O Si O Si O O O Hf Hf O Hf Hf O Hf Hf O O O O O O O O O Hf Hf Hf O O O O O O O Hf Hf Hf Hf O O O O Hf O O O Hf O O Hf O O O O O Hf O O O O O Hf O O O O Hf O Hf Hf Hf Hf O O O O O Hf Rb Rb Rb Y O Rb O O Rb Rb O O Y O", "tags": "11111001000011011001110101010110000100111000010100101100000111001011101122211121121121111122211112121112121211111212221211212212111211111211122111111111111111", "positions_angstrom": [[6.377, 6.85, 9.874], [8.428, 9.334, 12.04], [1.746, 4.226, 10.848], [5.172, 2.469, 13.232], [7.303, 0.301, 10.08], [4.228, 0.771, 6.222], [3.615, 0.023, 8.576], [10.379, 6.658, 10.372], [8.544, 1.323, 6.338], [1.654, 8.799, 6.842], [7.317, 7.693, 6.319], [6.32, 3.353, 6.374], [7.922, 5.85, 12.043], [7.64, 3.328, 9.921], [10.498, 6.438, 8.763], [6.549, 5.824, 11.126], [8.859, 6.611, 10.928], [3.289, 8.769, 6.673], [4.272, 9.977, 7.191], [6.559, 8.353, 10.505], [10.25, 8.009, 13.384], [7.605, 6.391, 13.474], [1.027, 1.058, 6.053], [6.096, 3.084, 9.425], [3.034, 5.487, 8.239], [5.454, 2.115, 10.57], [7.544, 6.204, 6.961], [0.275, 8.169, 10.874], [8.376, 9.32, 8.202], [5.947, 1.712, 12.093], [8.443, 3.006, 11.294], [3.107, 3.1, 7.348], [0.102, 6.146, 7.183], [7.594, 2.522, 5.789], [7.888, 10.376, 5.922], [9.868, 2.294, 11.058], [9.104, 5.886, 6.654], [1.35, 9.315, 8.384], [0.256, 0.948, 10.949], [9.892, 10.542, 9.916], [0.701, 5.49, 11.121], [2.081, 4.222, 7.883], [1.308, 1.248, 7.658], [0.946, 4.78, 6.876], [2.177, 1.953, 5.275], [1.729, 3.101, 11.928], [8.712, 1.345, 7.982], [7.055, 9.692, 11.244], [7.343, 9.203, 6.922], [6.665, 4.953, 6.381], [7.565, 2.017, 12.241], [1.139, 9.95, 5.795], [5.97, 10.502, 12.178], [4.015, 5.461, 9.514], [8.544, 0.18, 9.106], [5.803, 9.532, 7.314], [6.145, 2.661, 7.852], [0.892, 7.412, 6.533], [7.179, 6.339, 8.54], [8.617, 4.358, 12.144], [1.47, 3.732, 9.3], [10.042, 8.957, 12.11], [2.012, 0.276, 8.77], [4.918, 3.121, 5.537], [3.179, 5.103, 10.846], [10.025, 1.533, 5.693], [1.732, 0.846, 10.258], [0.373, 7.909, 14.908], [5.189, 4.393, 9.327], [3.613, 2.255, 6.048], [4.768, 6.89, 9.596], [10.27, 9.188, 15.663], [1.801, 9.759, 22.488], [8.807, 8.088, 23.619], [0.068, 5.651, 22.01], [0.065, 6.675, 20.068], [8.795, 2.701, 21.443], [6.95, 4.246, 18.584], [8.816, 4.662, 22.516], [2.067, 2.181, 16.834], [5.304, 7.434, 19.564], [7.058, 6.843, 23.746], [9.305, 7.466, 17.946], [7.109, 3.794, 21.006], [5.305, 1.696, 23.193], [3.723, 8.707, 20.143], [3.016, 0.375, 17.442], [1.987, 7.884, 14.749], [3.595, 3.402, 17.245], [7.116, 10.21, 17.278], [3.548, 0.36, 23.026], [7.049, 0.36, 23.037], [5.304, 8.096, 23.612], [7.013, 1.218, 21.175], [3.531, 3.774, 20.969], [5.19, 0.251, 18.949], [3.625, 6.226, 20.12], [3.559, 9.282, 24.329], [5.387, 1.343, 15.8], [8.808, 1.692, 23.209], [3.428, 7.531, 16.167], [3.663, 4.383, 18.922], [3.238, 10.518, 19.475], [3.568, 5.655, 22.009], [1.888, 5.431, 18.66], [1.806, 1.696, 23.191], [6.826, 8.762, 19.816], [1.796, 7.189, 21.812], [0.186, 5.927, 17.589], [1.837, 2.533, 19.276], [8.456, 2.213, 19.277], [3.458, 1.221, 21.135], [1.715, 2.735, 21.382], [5.318, 4.668, 22.506], [0.164, 1.322, 17.452], [0.046, 0.358, 23.036], [5.298, 7.188, 21.806], [3.557, 6.841, 23.749], [4.592, 8.956, 15.374], [0.053, 9.278, 24.337], [5.315, 5.536, 18.488], [7.277, 0.196, 19.187], [7.047, 9.281, 24.337], [4.638, 8.101, 17.79], [1.817, 4.666, 22.507], [0.058, 6.837, 23.756], [7.211, 6.206, 19.97], [7.072, 5.652, 22.008], [9.088, 4.652, 18.277], [4.076, 5.875, 15.456], [0.637, 3.847, 16.978], [5.306, 9.761, 22.477], [5.088, 10.296, 16.84], [1.623, 7.647, 17.564], [-0.206, 2.94, 18.628], [8.683, 7.776, 19.796], [5.361, 2.8, 21.387], [1.803, 8.091, 23.617], [5.387, 3.069, 19.346], [9.081, 9.738, 19.417], [0.035, 1.409, 21.267], [8.81, 7.185, 21.811], [8.801, 9.755, 22.491], [1.984, 7.503, 19.675], [4.654, 7.2, 12.892], [7.147, 7.237, 16.001], [1.719, 4.844, 14.023], [4.823, 3.334, 15.383], [2.615, 2.424, 15.055], [8.795, 4.154, 14.982], [0.253, 10.461, 12.273], [1.459, 9.474, 19.466], [2.957, 0.622, 13.152], [8.13, 0.387, 14.763], [6.675, 3.925, 16.718], [-0.05, 6.46, 15.613], [0.074, 9.599, 17.752], [-0.029, 3.822, 20.734]]}, "run_times": ["melt and quench of 2 cells with the learned potential PET-MAD, 64 runs (158 atoms): 3,027 to 5,849 s each on 4 vCPUs (AMD EPYC).", "r²SCAN relaxation, 123 runs (158 atoms): 144 to 1,060 s each on 16 vCPUs (AMD EPYC, Intel Xeon).", "HSE06 single point, 4 runs (158 atoms): 428 to 952 s each on 16 vCPUs (AMD EPYC, Intel Xeon)."]}